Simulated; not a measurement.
{"material": "Fm-3m ZrC(100) on Pm-3m PdCu₃(100)", "family": "joints between two conductors", "design": {"substrate": "PdCu3", "film": "ZrC", "fit": 1}, "method": "One abrupt interface between two stoichiometric slabs in vacuum, at 0 K, with the film strained to the substrate. Each crystal was relaxed beforehand in r²SCAN+rVV10 in VASP. The learned potential PET-MAD ranked its faces and endings, and with D3 chose the arrangement, and but for a ferromagnet set the film's thinning and inner displacements and each slab's far face, which DFT holds as they are. r²SCAN+rVV10 in our DFT code (PAW, 480 eV, dipole correction) relaxed up to 6 Å on each side of the interface, and the same atoms of each slab alone, for up to three pairs of endings. The values are those of the pair with the highest work of separation less what its two cuts cost in the potential.", "check_against_measurements": {"summary": "The works were compared with published values for 30 pairs. The 6 pairs of solid elements, whose values rest on estimated surface energies, were 0.27 J/m² off (root mean square), but the 24 of a metal on a carbide, nitride or boride, mostly measured as liquid drops and then raised by 28% (the median by which the solid metals' calculated surface energies exceed their liquids' measured surface tensions), were 1.3 J/m² too high on average, and their differences hardly beat predicting none (1.15 against 1.26 J/m²). The work functions of 41 faces, nearly all of elements, were 0.31 eV off, and 0.11 eV too low on average. Works between other compounds, and the distance, are unchecked. About a fifth of the library was added after this comparison: most of its magnets, ordered alloys and semimetals, every crystal of over 24 atoms, and those with Pr, Nd or a noble gas.", "properties": {"work of separation": {"bar": "missed, with an error in a change of 1.18 J/m², against a bar of 0.45 and 1.44 for predicting no change", "least_change_taken_as_resolved": "1.45 J/m²"}, "contact potential": {"bar": "missed, with an error in a change of 0.41 eV, against a bar of 0.30 and 0.82 for predicting no change", "least_change_taken_as_resolved": "0.45 eV"}}}, "warnings": ["Nothing tests whether the two crystals would react, or whether this interface could be grown. Other faces, endings or oxygen contents can give very different values."], "caution": "Some of these results are doubtful; see the notes after them.", "substrate": {"formula": "PdCu3", "space_group": "Pm-3m", "lattice_lengths_A": [3.665, 3.665, 3.665], "face": "(100)", "cells_in_the_ending": 1, "outer_planes_before_relaxing": "PdCu, Cu₂ at 1.8 Å", "bare_work_function_eV": 4.92}, "film": {"formula": "ZrC", "space_group": "Fm-3m", "lattice_lengths_A": [4.705, 4.705, 4.705], "face": "(100)", "cells_in_the_ending": 1, "outer_planes_before_relaxing": "ZrC, ZrC at 2.4 Å", "bare_work_function_eV": 3.85}, "fit": "5 cells of ZrC(100) on 4 of PdCu₃(100), with [031] along [010], in 53.7 Å² and 114 atoms; the film is strained by −1.5% and −1.5% in the plane and +0.7% along its normal", "values": {"work_of_separation_J_per_m2": 2.48, "shortest_distance_across_A": 2.01, "contact_potential_eV": -1.07}, "standard_errors": {"work_of_separation_J_per_m2": 0.02, "contact_potential_eV": 0.16, "shortest_distance_across_A": 0.02}, "definitions": {"work_of_separation_J_per_m2": "The energy to part the interface into two relaxed slabs, with the film still strained.", "shortest_distance_across_A": "The shortest distance between an atom of the substrate and one of the film.", "contact_potential_eV": "The film's work function less the substrate's, on the bare faces that join.", "standard_errors": "Rough allowances for tied endings, a field in a slab or charge in r²SCAN's bands. They aren't statistical, and leave out the method's own error."}, "search": ["the learned potential PET-MAD, with D3's dispersion, relaxed 32 placings of 2 pairs of endings, and has a work of separation of 2.82 J/m² for this one", "PdCu₃ ends, before relaxing and in one cell of its face, in PdCu, Cu₂ at 1.8 Å", "ZrC ends, before relaxing and in one cell of its face, in ZrC, ZrC at 2.4 Å"], "other_endings": ["in the same DFT with PdCu₃ ending in Cu₂, PdCu at 1.8 Å, which ranks 0.03 J/m² behind: contact potential −0.75 eV and work of separation 2.45 J/m²", "another pair of endings ties with the first, in this ranking or in the potential's alone, so its values could have come first"], "bonding": "shortest distance across 2.01 Å (C–Cu, the film's atom first); contacts within 1.17 times their covalent radii and 0.7 Å of both atoms' shortest: C–Cu 1.9 per nm² at 2.01 Å, C–Pd 7.4 per nm² at 2.33–2.36 Å, Zr–Pd 7.4 per nm² at 2.67 Å, Zr–Cu 9.3 per nm² at 2.79–2.91 Å", "structure": {"cell_A": [[7.33, 0.0, 0.0], [0.0, 7.33, 0.0], [0.0, 0.0, 38.4]], "symbols": "Cu Cu Pd Cu Cu Cu Pd Cu Cu Cu Pd Cu Cu Cu Pd Cu Cu Cu Pd Cu Cu Cu Pd Cu Cu Cu Pd Cu Cu Cu Pd Cu Cu Cu Pd Cu Cu Cu Pd Cu Cu Cu Pd Cu Cu Cu Pd Cu Cu Cu Pd Cu Cu Cu Pd Cu Cu Cu Pd Cu Cu Cu Pd Cu Zr C Zr C Zr C Zr C Zr C Zr C Zr C Zr C Zr C Zr C Zr C Zr C Zr C Zr C Zr C Zr C Zr C Zr C Zr C Zr C Zr C Zr C Zr C Zr C Zr C", "substrate_atoms": 64, "positions_from_the_learned_potential_A": [[7.33, 1.83, 7.05], [1.83, 7.33, 7.05], [7.33, 7.33, 8.81], [1.83, 1.83, 8.82], [7.32, 1.83, 10.64], [1.83, 7.33, 10.64], [0.0, 0.0, 12.45], [1.83, 1.83, 12.45], [0.0, 1.83, 14.28], [1.83, 0.0, 14.28], [7.29, 0.01, 16.1], [1.84, 1.83, 16.02], [7.26, 1.79, 17.99], [1.79, 0.13, 17.8], [0.02, 7.11, 19.77], [1.83, 1.84, 19.65], [7.33, 5.5, 7.05], [1.83, 3.66, 7.05], [7.33, 3.66, 8.81], [1.83, 5.5, 8.82], [7.32, 5.5, 10.64], [1.83, 3.66, 10.64], [0.0, 3.67, 12.45], [1.83, 5.5, 12.45], [0.0, 5.5, 14.28], [1.83, 3.67, 14.28], [7.32, 3.62, 16.1], [1.84, 5.5, 16.11], [7.2, 5.45, 17.81], [1.88, 3.54, 17.81], [0.22, 3.67, 19.78], [1.83, 5.5, 19.15], [3.66, 1.83, 7.05], [5.49, 7.33, 7.05], [3.66, 7.33, 8.81], [5.49, 1.83, 8.82], [3.66, 1.83, 10.64], [5.5, 7.33, 10.64], [3.67, 0.0, 12.45], [5.5, 1.83, 12.45], [3.67, 1.83, 14.28], [5.5, 0.0, 14.28], [3.68, 0.04, 16.1], [5.5, 1.83, 16.1], [3.73, 1.87, 17.99], [5.46, 0.07, 17.99], [3.44, 7.32, 19.78], [5.49, 1.83, 19.96], [3.66, 5.5, 7.05], [5.49, 3.66, 7.05], [3.66, 3.66, 8.81], [5.49, 5.5, 8.82], [3.66, 5.5, 10.64], [5.5, 3.66, 10.64], [3.67, 3.67, 12.45], [5.5, 5.5, 12.45], [3.67, 5.5, 14.28], [5.5, 3.67, 14.28], [3.71, 3.65, 16.1], [5.5, 5.5, 16.02], [3.8, 5.54, 17.81], [5.54, 3.6, 17.99], [3.66, 3.89, 19.79], [5.51, 5.5, 19.65], [4.75, 6.95, 31.27], [4.01, 4.75, 31.35], [4.01, 4.75, 28.96], [4.74, 6.95, 29.0], [4.75, 6.95, 26.63], [4.01, 4.75, 26.63], [4.0, 4.75, 24.27], [4.75, 6.94, 24.27], [4.8, 6.96, 22.03], [4.0, 4.72, 21.9], [6.21, 4.02, 31.27], [5.48, 1.82, 31.35], [5.48, 1.82, 28.96], [6.21, 4.02, 29.0], [6.21, 4.02, 26.63], [5.48, 1.82, 26.63], [5.48, 1.82, 24.3], [6.21, 4.03, 24.27], [6.16, 4.02, 22.03], [5.48, 1.82, 21.98], [1.81, 5.48, 31.27], [1.08, 3.28, 31.35], [1.08, 3.29, 28.96], [1.81, 5.48, 29.0], [1.82, 5.49, 26.63], [1.08, 3.29, 26.63], [1.08, 3.3, 24.27], [1.81, 5.48, 24.22], [1.81, 5.49, 21.9], [1.05, 3.3, 21.9], [3.28, 2.55, 31.27], [2.55, 0.35, 31.35], [2.55, 0.35, 28.96], [3.28, 2.55, 29.0], [3.28, 2.55, 26.63], [2.55, 0.35, 26.63], [2.55, 0.34, 24.27], [3.27, 2.55, 24.27], [3.28, 2.5, 22.03], [2.59, 0.34, 21.9], [0.35, 1.09, 31.27], [6.95, 6.22, 31.35], [6.95, 6.22, 28.96], [0.35, 1.09, 29.0], [0.35, 1.09, 26.63], [6.95, 6.22, 26.63], [6.96, 6.22, 24.27], [0.36, 1.09, 24.27], [0.34, 1.14, 22.02], [6.96, 6.25, 21.89]], "relaxed_positions_A": [[7.33, 1.83, 7.05], [1.83, 7.33, 7.05], [7.33, 7.33, 8.81], [1.83, 1.83, 8.82], [7.32, 1.83, 10.64], [1.83, 7.33, 10.64], [0.0, 0.0, 12.45], [1.83, 1.83, 12.45], [0.0, 1.83, 14.28], [1.83, 0.0, 14.28], [7.29, 0.01, 16.11], [1.83, 1.83, 16.05], [7.26, 1.79, 18.03], [1.78, 0.13, 17.84], [0.02, 7.11, 19.82], [1.83, 1.83, 19.68], [7.33, 5.5, 7.05], [1.83, 3.66, 7.05], [7.33, 3.66, 8.81], [1.83, 5.5, 8.82], [7.32, 5.5, 10.64], [1.83, 3.66, 10.64], [0.0, 3.67, 12.45], [1.83, 5.5, 12.45], [0.0, 5.5, 14.28], [1.83, 3.67, 14.28], [7.32, 3.62, 16.11], [1.83, 5.5, 16.14], [7.2, 5.45, 17.84], [1.88, 3.53, 17.84], [0.22, 3.68, 19.83], [1.83, 5.5, 19.17], [3.66, 1.83, 7.05], [5.49, 7.33, 7.05], [3.66, 7.33, 8.81], [5.49, 1.83, 8.82], [3.66, 1.83, 10.64], [5.5, 7.33, 10.64], [3.67, 0.0, 12.45], [5.5, 1.83, 12.45], [3.67, 1.83, 14.28], [5.5, 0.0, 14.28], [3.67, 0.04, 16.11], [5.5, 1.83, 16.13], [3.74, 1.88, 18.03], [5.45, 0.07, 18.03], [3.43, 7.31, 19.82], [5.49, 1.83, 20.04], [3.66, 5.5, 7.05], [5.49, 3.66, 7.05], [3.66, 3.66, 8.81], [5.49, 5.5, 8.82], [3.66, 5.5, 10.64], [5.5, 3.66, 10.64], [3.67, 3.67, 12.45], [5.5, 5.5, 12.45], [3.67, 5.5, 14.28], [5.5, 3.67, 14.28], [3.71, 3.66, 16.11], [5.5, 5.5, 16.05], [3.8, 5.55, 17.84], [5.54, 3.59, 18.03], [3.65, 3.9, 19.83], [5.5, 5.5, 19.68], [4.75, 6.95, 31.36], [4.02, 4.75, 31.44], [4.02, 4.76, 29.05], [4.75, 6.95, 29.09], [4.75, 6.95, 26.72], [4.02, 4.75, 26.72], [4.01, 4.75, 24.37], [4.76, 6.95, 24.35], [4.8, 6.95, 22.09], [4.01, 4.73, 21.98], [6.21, 4.02, 31.36], [5.48, 1.82, 31.44], [5.48, 1.82, 29.05], [6.21, 4.02, 29.09], [6.22, 4.02, 26.72], [5.48, 1.82, 26.72], [5.48, 1.82, 24.39], [6.21, 4.03, 24.35], [6.17, 4.02, 22.09], [5.48, 1.82, 22.05], [1.82, 5.49, 31.36], [1.09, 3.29, 31.44], [1.08, 3.29, 29.05], [1.82, 5.49, 29.09], [1.82, 5.49, 26.72], [1.09, 3.29, 26.72], [1.08, 3.3, 24.37], [1.82, 5.49, 24.31], [1.82, 5.49, 21.97], [1.06, 3.29, 21.98], [3.28, 2.55, 31.36], [2.55, 0.35, 31.44], [2.55, 0.36, 29.05], [3.28, 2.55, 29.09], [3.28, 2.56, 26.72], [2.55, 0.36, 26.72], [2.55, 0.34, 24.37], [3.28, 2.55, 24.35], [3.28, 2.51, 22.09], [2.58, 0.35, 21.98], [0.35, 1.09, 31.36], [6.95, 6.22, 31.44], [6.95, 6.22, 29.05], [0.35, 1.09, 29.09], [0.35, 1.09, 26.72], [6.95, 6.22, 26.72], [6.96, 6.22, 24.37], [0.36, 1.09, 24.35], [0.35, 1.14, 22.09], [6.95, 6.25, 21.97]], "largest_force_eV_per_A": 0.016}, "notes_on_the_results": {"known_limit": "Where a line on other endings gives only their values, their warnings weren't printed. Such an ending may have a field, charge in its bands, next to no gap or rearranged atoms, as about half of those in a test of junctions did. "}, "run_times": ["structure search with the learned potential PET-MAD and D3 (114 atoms): 189 s on 16 vCPUs (AMD EPYC).", "r²SCAN+rVV10 relaxation of a slab in our DFT code, 5 runs (50 to 114 atoms): 35 to 671 s each on 16 vCPUs (AMD EPYC, Intel Xeon).", "r²SCAN+rVV10 single point of a slab in our DFT code, 5 runs (50 to 114 atoms): 21 to 209 s each on 16 vCPUs (AMD EPYC, Intel Xeon)."]}